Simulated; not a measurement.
{"formula": "Y4CoPd3", "space_group": "Pmm2", "property": "altermagnetism and spin splitting", "method": {"name": "r²SCAN", "program": "dft", "known_error": "Its classing of a given order agreed with a second analysis for all 137 antiferromagnets in our tests, so it is as sure as the calculated order and structure."}, "notes": ["The remaining notes are on the crystal's structure and ground state.", "r²SCAN puts the magnetic metals Cr, Fe and Co too low in energy beside many of their compounds, so one that has been made can seem unstable, most of all where that element is among its competing phases.", "r²SCAN can give a metal moments that are too large, or that the real one lacks, and can choose the wrong order."], "structure": {"cell": {"a": 3.735, "b": 4.505, "c": 10.394}, "sites": [["Y", "1a", 0, 0, 0], ["Y", "1b", 0, 0.5, 0.2696], ["Y", "1c", 0.5, 0, 0.4992], ["Y", "1d", 0.5, 0.5, 0.7839], ["Pd", "1a", 0, 0, 0.7191], ["Pd", "1b", 0, 0.5, 0.5517], ["Pd", "1c", 0.5, 0, 0.2176], ["Co", "1d", 0.5, 0.5, 0.058]], "relaxed_in": "r²SCAN", "starting_structure": "a guess, made by putting other elements into a known structure and scaling its cell"}, "values": {"is_altermagnet": false, "largest_spin_moment_within_a_sphere_μB": 1.37}, "ground_state": {"method": "r²SCAN", "program": "dft", "energy_above_hull_meV_per_atom": 47, "magnetic_order": "antiferromagnetic"}, "notes_on_the_results": {"notes": ["In the calculated order, spins are parallel out to 9.75 Å, and opposed in all of the Co–Co pairs at 10.39 Å and in all at 11.05 Å. The real crystal's pattern can be another.", "It isn't an altermagnet, since a translation takes one spin's atoms to the other's, which makes the two spins' bands the same at every k-point. None of the orders that were searched is one."]}}